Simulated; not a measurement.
{"material": "amorphous Bi₆₇Si₂₀Al₁₃ oxide", "family": "optical oxide films and glasses", "design": {"base": "Bi", "second": "Si", "second_percent": 20, "third": "Al", "third_percent": 13, "fourth": null, "fourth_percent": 0}, "nominal_atomic_percent": {"Al": 5.0, "Bi": 25.77, "O": 61.54, "Si": 7.69}, "method": "The learned potential PET-MAD-S 1.6 cooled 6 melts of about 100 atoms (starting temperature 3500 to 4200 K) at 76 to 93 K/ps, with its pressure corrected to DFT's, to 45% of their starting temperature, and then to 300 K in a few ps. r²SCAN+rVV10 then relaxed each glass's atoms and volume at 0 K. Springs kept the hot anions from pairing. So fast a quench leaves more disorder than a real glass has, and the composition may really crystallise or unmix. VASP then calculated the cells in r²SCAN+rVV10 at one k-point, without spin. A cell counts as relaxed if no force is over 0.15 eV/Å. A learned potential proposes how the ions follow a strain or a field, and directions in which it slides are pinned. That can leave one cell's modulus a fifth too high. The moduli are Voigt's averages, an upper bound. Neighbours are counted within 1.32 times the cation's usual distance to its three nearest anions, and their means are over the cations. The mean bond length averages each kind of bond's median. The formation energy is from the elements' crystals and molecules, whose runs had their own cutoff and k-meshes, with no correction. The electrons' responses are plain r²SCAN's. The spectrum is of independent electrons on a finer mesh, with the empty bands raised by HSE06's shift. Tauc's line is fitted where α is 30,000 to 200,000 per cm, and no gap is given where it ends well below the cells' lowest transitions. The index is at 633 nm, from ε∞ in a finite field, with that spectrum's dispersion.", "check_against_measurements": {"summary": "Against measurements on dense films and bulk glasses of oxides and oxynitrides, this method's mean error, and its root-mean-square error in a change, were: density 1% low and 5% (45 cases); Young's modulus 18% low and 21% (29 cases); index 1% high and 3% (34 cases); dielectric constant κ 3% low and 37% (76 cases); Tauc gap 13% low and 23% (31 cases, and 1 with no value). Over amorphous materials of all sorts, they were 1% high and 2% for 50 bond lengths, and 1% high and 13% for 53 coordination numbers. No formation energy or thermal conductivity was compared.", "properties": {"density": {"bar": "met", "least_change_taken_as_resolved": "12%"}, "Young's modulus": {"bar": "missed, with an error in a change of 21% (23% among films), against a bar of 11% and 64% for predicting no change", "least_change_taken_as_resolved": "26%"}, "refractive index": {"bar": "missed, with an error in a change of 4.1% among films, against a bar of 3.5% and 19% for predicting no change", "least_change_taken_as_resolved": "7%"}, "dielectric constant κ": {"bar": "missed, with an error in a change of 37% (45% among films), against a bar of 15% and 90% for predicting no change", "least_change_taken_as_resolved": "57%"}, "Tauc gap": {"bar": "missed, with an error in a change of 23%, against a bar of 9% and 39% for predicting no change", "least_change_taken_as_resolved": "26%"}, "mean bond length": {"bar": "missed, with an error in a change of 2.7% among films, against a bar of 2% and 22% for predicting no change", "least_change_taken_as_resolved": "4%"}, "mean coordination number": {"bar": "missed, with an error in a change of 13% (15% among films), against a bar of 10% and 69% for predicting no change", "least_change_taken_as_resolved": "17%"}}}, "density_g_per_cm3": {"mean": 7.045, "standard_error": 0.089, "cells": 6}, "youngs_modulus_gpa": {"mean": 57.059, "standard_error": 2.478, "cells": 6}, "mean_coordination": {"mean": 4.822, "standard_error": 0.044, "cells": 6}, "mean_bond_length_angstrom": {"mean": 2.119, "standard_error": 0.007, "cells": 6}, "formation_energy_ev_per_atom": {"mean": -1.947, "standard_error": 0.006, "cells": 6}, "reuss_lower_bound_on_youngs_modulus_gpa": 51.224, "neighbours": {"Al": {"O": {"number": 4.333, "median_distance_angstrom": 1.774}}, "Bi": {"O": {"number": 5.162, "median_distance_angstrom": 2.288}}, "O": {"Al": {"number": 0.353, "median_distance_angstrom": 1.774}, "Bi": {"number": 2.16, "median_distance_angstrom": 2.288}, "Si": {"number": 0.5, "median_distance_angstrom": 1.634}}, "Si": {"O": {"number": 4.0, "median_distance_angstrom": 1.634}}}, "notes_on_the_results": {"remarks": ["Cell 1 gave no response to a field. The electrons didn't reach self-consistency.", "Cell 2 gave no response to a field. Its Born charges missed their sum rule by over 0.1 e an atom, as a stalled run's can, and it is left out.", "Cell 3 gave no response to a field. Its Born charges missed their sum rule by over 0.1 e an atom, as a stalled run's can, and it is left out.", "Cell 4's response to a field is kept, but is doubtful. ", "HSE06's highest filled and lowest empty levels at Γ, which may be a defect's, lie 3.58, 3.59, 3.41, 3.76 eV apart in the cells. It puts the six levels on each side of the gap 0.75 eV further apart, on average, than r²SCAN does."]}, "run_times": ["melt and quench on the learned potential PET-MAD-S 1.6 (with VASP's single points, to correct its pressure), 6 runs (96 to 104 atoms): 6,517 to 7,148 s each on 4 vCPUs (AMD EPYC).", "r²SCAN+rVV10 relaxation in VASP, 6 runs (96 to 104 atoms): 402 to 1,143 s each on 16 vCPUs (AMD EPYC, Intel Xeon).", "r²SCAN response to a field in VASP, with no result: 6,671 s on 16 vCPUs (AMD EPYC).", "r²SCAN+rVV10 elastic constants in VASP, 6 runs (96 to 104 atoms): 697 to 2,567 s each on 16 vCPUs (AMD EPYC, Intel Xeon).", "HSE06 levels in VASP, 4 runs (96 to 104 atoms): 224 to 254 s each on 16 vCPUs (AMD EPYC, Intel Xeon).", "r²SCAN optical spectrum in VASP, 4 runs (96 to 104 atoms): 528 to 827 s each on 16 vCPUs (AMD EPYC, Intel Xeon).", "r²SCAN response to a field in VASP, 3 runs (96 to 104 atoms): 3,865 to 5,788 s each on 16 vCPUs (AMD EPYC, Intel Xeon).", "a step, with no result, 3 runs: 3,657 to 4,752 s each on 16 vCPUs (AMD EPYC).", "r²SCAN+rVV10 force constants in VASP (99 atoms): 767 s on 16 vCPUs (AMD EPYC)."]}